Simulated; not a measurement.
{"formula": "SrAu10Ge2", "space_group": "Fmmm", "property": "orbital make-up of the electronic states", "method": {"name": "r²SCAN, with Löwdin's projections of the states", "program": "our DFT code", "known_error": "In our tests on 61 crystals, our DFT code and VASP agreed within 0.05 eV on a centre and 1 point on a share nine times in ten, but another choice of orbitals often changes a share by 10 to 60% of itself, and typically moves a centre by 0.1 eV, or by 0.3 for an early metal's d and 0.7 for a metal's p."}, "notes": ["Our DFT code projects the states on free atoms' orbitals, made orthogonal by Löwdin's method, and our own script averages over energy, so counts and shares are approximate.", "A shell's centre is the mean energy of the middle 80% of its filled states, over all its element's atoms, and its marks are the means around their 10% and 90% points. Its count includes its share of the bonds, so a formally empty shell has one too.", "Energies are from the Fermi level, and states are counted down to −12 eV, or −17 for Ge 4s and Ge 4p. A shell may have gaps between its marks, so its centre is a mean and needn't be a level. Weight in a distant band can pull a mark far out, and the centre too.", "Densities of states are of both spins, and are converged to about 5%, except beside narrow peaks and in dips. Those at the Fermi level are averaged over about 0.1 eV, so beside a steep edge they take in its tail.", "The empty d shell of Sr is projected on for the shares, and not for the counts.", "The d shell of Sr is wide enough to take in part of the neighbours' states, so its weight at the Fermi level can be too high.", "These states are calculated without spin–orbit coupling, which would split Au 5d."], "caution": "Some of these results are doubtful; see the notes after them.", "structure": {"cell": {"a": 5.863, "b": 12.531, "c": 13.782}, "sites": [["Sr", "4a", 0, 0, 0], ["Au", "8e", 0.25, 0.25, 0], ["Au", "16m", 0, 0.1101, 0.3873], ["Au", "16m", 0, 0.1684, 0.1714], ["Ge", "8d", 0.25, 0, 0.25]], "relaxed_in": "r²SCAN", "starting_structure": "a calculated one from the Alexandria database"}, "values": {"filled_shells": {"Au 5d": {"electrons_per_atom": 9.7, "centre_eV": -4.41, "lower_mark_eV": -6.2, "upper_mark_eV": -2.7}, "Ge 4s": {"electrons_per_atom": 1.7, "centre_eV": -8.2, "lower_mark_eV": -11.4, "upper_mark_eV": -1.1}, "Ge 4p": {"electrons_per_atom": 2.9, "centre_eV": -4.19, "lower_mark_eV": -7.9, "upper_mark_eV": -0.7}}, "states_at_the_fermi_level_per_eV_per_atom": 0.32, "mean_states_per_eV_per_atom_in_ranges_from_the_fermi_level": {"−1.5 to 0 eV": 0.33, "−0.3 to 0 eV": 0.31, "0 to 0.3 eV": 0.27, "0 to 1.5 eV": 0.31}, "shares_at_the_fermi_level_percent": {"Au 5d": 22, "Ge 4p": 19, "Ge 4s": 8, "Sr 4d": 6, "the rest": 46}, "states_at_the_fermi_level_per_eV_per_atom_of_its_element": {"Sr 4d": 0.24, "Au 5d": 0.09, "Ge 4s": 0.16, "Ge 4p": 0.4}}, "ground_state": {"method": "r²SCAN", "program": "our DFT code", "energy_above_hull_meV_per_atom": 91, "magnetic_order": "none"}, "notes_on_the_results": {"notes": ["Within 1.5 eV of the Fermi level the density of states, per eV and atom and averaged over about 0.1 eV, is highest (0.43) at the lower end of that range. Within 1.5 eV of the Fermi level it is lowest (0.24) at +0.25 eV.", "The rest of the states lies in shells that aren't named, such as most elements' outer s, or in no orbital, as between the atoms. At the Fermi level it is so large that the named shells are a poor description. Most metals' empty p shells aren't projected on, so their neighbours' counts and shares take in part of that weight."]}, "run_times": {"this_property": ["Our DFT code, r²SCAN single point with density of states, 2 runs (13 atoms, 7×7×7 k-mesh, 13×13×13 k-mesh for the density of states): 57 s to 1.8 min each on 16 vCPUs.", "Of these, the runs added for the analysis of the shells (methods run: r²SCAN) used 15 vCPU-minutes.", "Of these, the runs added for the analysis of the Fermi level (methods run: r²SCAN) used 29 vCPU-minutes.", "A calculation may also rest on runs that weren't added for it."]}}